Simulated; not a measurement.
{"fragment": "CHOH", "formula": "CH2O", "face": "Ru(10-15)", "about": "Part of a network of reactions for the thermal atomic layer deposition of Ru on itself. The slab was cut from the crystal at rev-vdW-DF2's lattice (a = 2.711, c = 4.276 Å), and is 7.2 Å thick, with its lowest 50% of atoms held. It has narrow (0001) terraces, between steps of both close-packed sorts. In rev-vdW-DF2's tests of this slab with Cl, CO and an adatom, a finer k-mesh than the energies' moved an energy of adsorption by up to 0.01 eV (0.6%), a wider cell (where the site was the same) by 0.01 eV (0.6%), and more held layers by 0.13 eV (7.0%), where the percentages are of those energies' mean size.", "method": "Plane-wave PAW DFT. rev-vdW-DF2 made the structures and vibrations, from starts that learned potentials proposed, and r²SCAN+rVV10, optB88-vdW and RPBE are single points on those structures. optB88-vdW is close kin to rev-vdW-DF2, so their agreement shows little, and RPBE has no dispersion, so it binds large fragments too weakly. A star marks what is adsorbed. Each fragment is alone in its cell on a clean face, where a film that grows is crowded and rough. Energies are electronic, with no zero-point energy unless they say so. The slab is Ru80, with its lowest 40 atoms held, in a cell of 1.35 nm² by 22.5 Å, with a dipole correction. Its k-mesh is 2×2 shifted for structures and 3×3 for energies, which are extrapolated from a Gaussian smearing of 0.2 eV. Each energy had a search for lower electronic states. rev-vdW-DF2's also tested for a magnet, and the other methods have spin only where it found one. Free molecules and solids were relaxed in rev-vdW-DF2 too, in cells and meshes of their own, and each method has one cutoff for them and the slab. Atoms count as bonded within 1.22 times the sum of their covalent radii plus 0.1 Å, and hollows of different stacking aren't told apart. Wavenumbers are with the slab held still, so by the reduced mass the stretch of a bond to one of its atoms is too low, by up to about half where that atom is much the lighter.", "search": "The learned potential PET-MAD relaxed 40 starts, which were made by docking it at random sites. It then tried 16 changes to the lowest. Another learned potential relaxed 96 more starts. DFT relaxed 5 of the proposed structures.", "known_errors": ["Against 9 binding energies of H, O and small molecules on Ru, Rh and Ir, derived from measurements, the mean absolute error was 0.33 eV (29% of the mean size) in rev-vdW-DF2, 0.49 (43%) in r²SCAN+rVV10, 0.33 (29%) in optB88-vdW and 0.29 (25%) in RPBE. In rev-vdW-DF2, all of them were too strong. RPBE's error is mostly that of NH₃ and two alkanes, which it binds too weakly or not at all. In rev-vdW-DF2, 7 differences between them of over 0.2 eV (0.61 on average) were 25% off, and 100% had the right sign. So rev-vdW-DF2 missed our pass mark (0.2 eV and 25%, with differences under 50% off and 85% right in sign). Trends between faces are barely tested. No measured case had a halogen, a precursor or a large ligand, or was on Mo or a compound.", "A random 75 early fragments were searched again, about three times as hard and from another seed. In rev-vdW-DF2 that found a state over 0.1 eV lower (3% of a mean formation energy) in 6 of them, by at most 0.8 eV. The larger ones among them had had about 50 to 65 starts on PET-MAD, where later ones have 112."], "first_starts_that_became_something_else_on_PET-MAD": {"COH* + H*": 2}, "formation_energy_eV": {"reaction": "CH4(g) + H2O(g) → CHOH* + 2 H2(g)", "rev-vdW-DF2": 0.85, "r²SCAN+rVV10": 0.91, "optB88-vdW": 0.85, "RPBE": 1.5, "range": "0.65 eV, 63% of their mean size (0.06 eV without RPBE)", "signs": "agree"}, "in_rev-vdW-DF2": {"bonded": "C to 2 Ru", "bonds_to_the_slab_Å": {"C1–Ru(s)": [2.05, 2.05]}, "own_bonds_Å": {"C1–H2": 1.11, "C1–O3": 1.38, "O3–H4": 0.99}, "bader_charge_e": -0.25, "bader_charges_e": {"C1": 0.18, "H2": 0.07, "O3": -1.04, "H4": 0.54}, "work_function_eV": {"clean": 4.87, "with_it": 4.96}, "d_band_centre_of_the_bonded_atoms_when_clean_eV": -1.36, "largest_move_of_a_slab_atom_Å": 0.1, "wavenumbers_cm-1": "82 99 223 379 445 459 723 1036 1110 1306 2926 3354", "poses_and_their_eV_above_it_on_the_structures_mesh": [["C to 2 Ru", 0.0], ["C to 2 Ru", 0.09], ["C to 2 Ru", 0.11], ["C to 2 Ru; H to 1 Ru", 0.31]], "structure_Å": "C1 0.00 0.00 1.50; H2 0.78 0.08 2.28; O3 -1.23 -0.15 2.11; H4 -1.92 -0.22 1.40; Ru(s) 0.09 1.46 0.06; Ru(s) 0.41 -1.40 0.06"}, "run_times": ["a search for a fragment's poses with the learned potential PET-MAD (84 atoms): 149 s on 16 vCPUs (AMD EPYC).", "relaxations with a learned potential, and not DFT (84 atoms): 16 s on one shared H100.", "rev-vdW-DF2 relaxation of a slab, 6 runs (80 to 84 atoms): 45 to 1,015 s each on 16 vCPUs (AMD EPYC, Intel Xeon).", "rev-vdW-DF2 single point on a slab, with a search for lower electronic states, 3 runs (80 to 84 atoms): 29 to 873 s each on 16 vCPUs (AMD EPYC, Intel Xeon).", "r²SCAN+rVV10 single point on a slab, with a search for lower electronic states, 2 runs (80 to 84 atoms): 156 to 210 s each on 16 vCPUs (AMD EPYC).", "optB88-vdW single point on a slab, with a search for lower electronic states, 2 runs (80 to 84 atoms): 54 to 137 s each on 16 vCPUs (AMD EPYC, Intel Xeon).", "RPBE single point on a slab, with a search for lower electronic states, 2 runs (80 to 84 atoms): 37 to 57 s each on 16 vCPUs (AMD EPYC).", "rev-vdW-DF2 force constants of an adsorbate by finite differences in the DFT code (84 atoms): 551 s on 16 vCPUs (AMD EPYC)."]}